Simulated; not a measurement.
{"formula": "Si2ON2", "space_group": "Cmc2_1", "property": "Seebeck coefficient against doping and temperature", "of": {"carriers": "holes"}, "method": {"name": "Boltzmann equation at a constant relaxation time, on r²SCAN's bands with spin–orbit coupling", "program": "The DFT code and BoltzTraP2 26.3.1", "known_error": "In our only tests with gaps over 1 eV in r²SCAN, on three oxides and TiCoSb, whose gaps reach 2.2 eV, it fell short of all 14 measured coefficients, typically by a third."}, "notes": ["BoltzTraP2 interpolated the bands from 135 k-points that symmetry leaves distinct, and misses further points near the edges by about 1 meV.", "Each mass is that of one parabolic band with as many holes and the same conductivity or Seebeck coefficient.", "The values without an axis are for grains of all orientations side by side.", "While one sign of carrier conducts, the coefficient depends on how the relaxation time changes with energy, and not on its length. The second set of values has scattering in proportion to the density of states, which in doped crystals missed measurements by more, nearly always falling short, and sometimes had the wrong sign.", "Doping only moves the Fermi level in the static crystal's bands, which is crude at 10²¹ per cm³. Phonon drag and polarons are left out, and whether the crystal can be so doped or so heated isn't calculated.", "The remaining notes are on the crystal's structure and ground state.", "The gap in r²SCAN is typically 20 to 30% too narrow, by our tests."], "caution": "Some of these results are doubtful; see the notes after them.", "structure": {"cell": {"a": 8.885, "b": 5.502, "c": 4.856}, "sites": [["Si", "8b", 0.1768, 0.1506, 0], ["O", "4a", 0, 0.2108, 0.0513], ["N", "8b", 0.2183, 0.1241, 0.6552]], "relaxed_in": "r²SCAN", "starting_structure": "a measured one from the Crystallography Open Database"}, "values": {"net_doping_per_cm3": [1e+18, 1e+19, 1e+20, 1e+21], "seebeck_coefficient_microvolt_per_K": {"300 K": [639, 442, 251, 98], "600 K": [741, 543, 347, 167], "900 K": [796, 598, 401, 211]}, "seebeck_coefficient_with_scattering_by_density_of_states_microvolt_per_K": {"300 K": [571, 374, 188, 63], "600 K": [678, 480, 286, 118], "900 K": [737, 539, 342, 160]}, "seebeck_coefficient_by_axis_microvolt_per_K": {"a": {"300 K": [647, 449, 257, 95], "600 K": [735, 537, 340, 153], "900 K": [780, 581, 384, 190]}, "b": {"300 K": [636, 438, 247, 96], "600 K": [740, 542, 346, 168], "900 K": [800, 602, 405, 217]}, "c": {"300 K": [629, 432, 244, 113], "600 K": [758, 560, 365, 190], "900 K": [820, 622, 424, 234]}}, "conductivity_over_relaxation_time_1e18_per_ohm_m_s": {"300 K": [0.0096, 0.096, 0.95, 8.8], "600 K": [0.0089, 0.089, 0.88, 8.5], "900 K": [0.0084, 0.084, 0.83, 8.1]}, "conductivity_over_relaxation_time_by_axis_1e18_per_ohm_m_s": {"a": {"300 K": [0.011, 0.11, 1.1, 11], "600 K": [0.01, 0.1, 1.0, 9.7], "900 K": [0.0092, 0.092, 0.92, 8.6]}, "b": {"300 K": [0.013, 0.13, 1.3, 11], "600 K": [0.012, 0.12, 1.2, 11], "900 K": [0.011, 0.11, 1.1, 11]}, "c": {"300 K": [0.0049, 0.049, 0.47, 4.3], "600 K": [0.0047, 0.047, 0.47, 4.8], "900 K": [0.0049, 0.049, 0.49, 5.0]}}, "fermi_level_below_the_valence_band_top_eV": {"300 K": [-0.12, -0.06, 0.0, 0.11], "600 K": [-0.31, -0.19, -0.07, 0.08], "900 K": [-0.52, -0.34, -0.16, 0.04]}, "conductivity_mass_in_electron_masses": {"300 K": [2.9, 2.9, 3.0, 3.2], "600 K": [3.2, 3.2, 3.2, 3.3], "900 K": [3.4, 3.4, 3.4, 3.5]}, "seebeck_mass_in_electron_masses": {"300 K": [3.1, 3.1, 3.2, 3.5], "600 K": [3.4, 3.4, 3.4, 3.6], "900 K": [3.5, 3.5, 3.5, 3.5]}, "highest_power_factor_over_relaxation_time_1e10_W_per_m_K2_s": {"300 K": 8.6, "600 K": 24, "900 K": 36}, "doping_at_that_power_factor_per_cm3": {"300 K": 7e+20, "600 K": 1e+21, "900 K": 1e+21}, "seebeck_coefficient_at_that_power_factor_microvolt_per_K": {"300 K": 117, "600 K": 167, "900 K": 211}, "gap_of_these_bands_eV": 5.61}, "ground_state": {"method": "r²SCAN", "program": "dft", "energy_above_hull_meV_per_atom": 0, "magnetic_order": "none"}, "notes_on_the_results": {"notes": ["The bands have a gap of 5.61 eV, against a gap of 5.61 eV without spin–orbit coupling.", "Within 0.3 eV of their top, the valence bands have maxima at Γ (one valley) and at the zone-boundary point k = (0, 0, 0.5) (one valley, with one spin, 0.22 eV lower). Here k is in the reciprocal axes of the conventional cell. Valleys with a barrier of under 15 meV between them count as one. Where the coupling parts the spins, a valley that is named for a point may lie beside it.", "The highest power factor is sought among the dopings of 10¹⁷ to 10²¹ per cm³ that give the coefficient the carriers' own sign, and leave the Fermi level within 0.5 eV of the gap. At 600 and 900 K it is still rising at one of those limits."]}, "run_times": {"this_property": ["r²SCAN+SOC single point with band energies, 3 runs (10 atoms, 72 k-points): from 8 s (bands at 29 k-points) to 16 s (bands at 66 k-points) on 16 vCPUs (AMD EPYC), summing to 34 s.", "BoltzTraP2, band interpolation and Boltzmann transport (10 atoms, 10 bands, 135 irreducible k-points): 7 s on 4 vCPUs (AMD EPYC).", "BoltzTraP2, band interpolation and search for valleys (10 atoms, 10 bands, 135 irreducible k-points): 4 s on 4 vCPUs (AMD EPYC).", "Together these used 9.8 vCPU-minutes."]}}